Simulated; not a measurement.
{"formula": "Ca2Ta2O7", "space_group": "Fd-3m", "property": "a calculation that gave no result", "of": {"calculation": "a search for hops in a learned potential", "settings": {"ion": "O", "by": "interstitial"}}, "method": {"name": "a search for hops in a learned potential, for the crystal as relaxed in r²SCAN", "program": "UPET 0.3.1, and the DFT code"}, "notes": ["The remaining notes are on the crystal's structure and ground state.", "A real form can lie above another if it is made at high pressure or temperature. DFT can also misrank two forms, as r²SCAN puts rutile above anatase, and hcp Co above bcc.", "The gap in r²SCAN is typically 20 to 30% too narrow, by our tests."], "structure": {"origin_choice": 2, "cell": {"a": 10.432}, "sites": [["Ca", "16c", 0, 0, 0], ["Ta", "16d", 0.5, 0.5, 0.5], ["O", "8a", 0.125, 0.125, 0.125], ["O", "48f", 0.4326, 0.125, 0.125]], "relaxed_in": "r²SCAN", "starting_structure": "a measured one from the Crystallography Open Database"}, "ground_state": {"method": "r²SCAN", "program": "dft", "energy_above_hull_meV_per_atom": 15, "magnetic_order": "none"}, "notes_on_the_results": {"notes": ["No barrier is given for interstitial O, since the search in the learned potential failed to reach the saddle of a hop that may decide the barrier, and a second search, in PET-OMat, gave no sound path either. So DFT had no sound path to calculate. The search ran in the learned potential PET-MAD, in a supercell of 88 atoms that repeats every 10.4 Å, with the crystal's lattice held. The interstitial and its saddles were then relaxed again in a cell of 176 atoms (14.8 Å), whose energies are given. The potential has no notion of charge. The interstitial can rest in several forms. Form A is at (0.06, 0.06, 0.19), with 1 O at 1.46 Å. Form B, which is 0.17 eV higher, is a pair of O atoms 1.46 Å apart that share one O1 site. Form C, which is 0.26 eV lower, is at (0.62, 0.12, 0.12), with 4 Ta at 2.09 Å and 6 O at 2.30 Å. Energies are counted from the interstitial's lowest form. The interstitial's lowest hops are one from form A to form B, of 0.82 Å, with its saddle at 0.17 eV in the smaller cell; one from form A to form B, in which 3 atoms move, but not in step, by 3.06, 2.72 and 0.82 Å, at 1.01 eV (2.01 in the smaller cell); one from form A to form A, in which 2 atoms move together, by 2.72 and 2.72 Å, at 2.03 eV in the smaller cell. A saddle that is given only for the smaller cell couldn't be followed into the larger. Of 64 candidate hops, 10 were followed to a saddle, and 7 of those proved to be several hops in a row. As the potential relaxes them, without DFT, the hops that it followed to a saddle cross the crystal in all three directions at 1.01 eV, which fails a check and may be far off. That figure doesn't count as a value. Halfway along, and roughly relaxed by the potential in the smaller cell, one hop whose saddle wasn't reached lies at 0.75 eV. The search broke down there, so that is no result. Its band had its highest image at 2.63 eV when given up, which is no result either. The search was then repeated with PET-OMat as the potential. As the potential relaxes them, without DFT, the hops that it followed to a saddle cross the crystal in all three directions at 1.61 eV, which fails a check and may be far off. That figure doesn't count as a value. Every barrier, place, length and energy here, but the perfect crystal's, comes from structures that the learned potential relaxed and DFT didn't. Fixed settings of the search for hops, unless a run says otherwise: BFGS relaxes the defect's forms to 0.015 eV/Å or for 150 steps, whichever comes first. Each hop is first relaxed halfway along, in up to 5 of the roomiest ways past the atoms in between. Only hops that may bear on a barrier, and a few more, get a band, by one of those ways. Another way gets one only if its middle lies below that band's top, so a lower way can be missed. A band starts with 5 to 9 images between its ends, and has springs of 1 eV/Å² and the improved tangent. FIRE moves it to 0.3 eV/Å or for 25 steps, and then, with its top image climbing and looser limits for the others, to 0.04 eV/Å or for 80 steps. A band that passes a resting place is split there. A top image that hasn't settled is then moved on its own, by BFGS. A hop is given up if its ends relax to other places, if over 0.12 eV/Å is left on its top image, or if an atom jumps over 2.2 Å between images. In a larger cell BFGS relaxes each form and saddle to 0.01 eV/Å or for 110 steps, with a saddle kept from moving along its band. Any band still running 120 minutes into the search is stopped, and so is any relaxation at 180 minutes. Within one search, any second potential only recalculates the energies, with no atom moved, and its figures aren't given here.", "The remaining notes are on the crystal's structure and ground state.", "The crystal lies 15 meV per atom above another structure of this formula, one built by analogy with a form of Ca₂Nb₂O₇, in space group P2_1."]}, "run_times": {"this_calculation": ["The learned potential PET-MAD, relaxations and nudged elastic bands for an interstitial's hops, then single points of the smaller cell in PET-OMat (89 atoms, at least 10 paths, minima and saddles relaxed again with 177 atoms): 2.1 h on 16 vCPUs (AMD EPYC).", "The learned potential PET-OMat, relaxations and nudged elastic bands for an interstitial's hops, then single points of the smaller cell in PET-MAD (89 atoms, at least 6 paths, minima and saddles relaxed again with 177 atoms): 47 min on 16 vCPUs (AMD EPYC).", "Together these used 45 vCPU-hours."]}}